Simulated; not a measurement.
{"formula": "PbBi6S10", "space_group": "R-3m", "property": "refractive index and optical absorption", "method": {"name": "r²SCAN+rVV10 by independent particles, moved to HSE06's gap, without excitons, local fields, phonons or spin–orbit coupling", "program": "dft", "known_error": "In our test on PbTe, whose gap spin–orbit coupling nearly closes, this method falsely made it a solar cell of 28% efficiency."}, "notes": ["Local fields would lower the index and the absorption most for light polarised perpendicular to its layers. In our tests on four layered semiconductors, that index less the one within the layers was 0.2 to 0.6 too high, so a large birefringence may be half the real one, and a small one many times too small or of the wrong sign. If p, d or f levels of Pb and Bi form a band edge, spin–orbit coupling mixes them, which can brighten a weak or forbidden transition, though not one that parity forbids.", "The onsets share the error of HSE06's gap. In our tests on 56 compounds of Tl, Pb or Bi, HSE06 without spin–orbit coupling missed the measured gap by 0.5 eV on average, and was usually too wide.", "Coordinates of k are in the reciprocal axes of the conventional cell.", "The remaining notes are on the crystal's structure and ground state.", "The ground state's two gaps alone don't show whether spin–orbit coupling has inverted the bands.", "Without spin–orbit coupling, the gap in r²SCAN+rVV10 of a compound of Pb, Bi or Po can be far wider than the real one, as it is in PbTe and Bi₂Te₃.", "With spin–orbit coupling a gap in r²SCAN+rVV10 is usually too narrow, unless the bands are inverted, so it needn't be nearer the real one than the gap without."], "caution": "Some of these results are doubtful; see the notes after them.", "structure": {"cell": {"a": 4.034, "c": 94.577}, "sites": [["Pb", "3a", 0, 0, 0], ["Bi", "6c", 0, 0, 0.2355], ["Bi", "6c", 0, 0, 0.2947], ["Bi", "6c", 0, 0, 0.4704], ["S", "6c", 0, 0, 0.0536], ["S", "6c", 0, 0, 0.1174], ["S", "6c", 0, 0, 0.1812], ["S", "6c", 0, 0, 0.3523], ["S", "6c", 0, 0, 0.4161]], "relaxed_in": "r²SCAN+rVV10", "starting_structure": "a guess, made by putting other elements into another crystal's structure, and relaxing or resizing it with learned potentials"}, "values": {"refractive_index_at_long_wavelengths": 3.55, "electronic_permittivity": 12.6, "refractive_index_at_589_nm": 4.55, "refractive_index_at_589_nm_by_polarisation": {"across c": 4.59, "along c": 4.47}, "birefringence_at_long_wavelengths": 0.192, "birefringence_at_589_nm": 0.12, "abbe_number": null, "onset_of_direct_absorption_at_1_per_μm_eV": 1.83, "onset_above_band_gap_eV": 0.61, "onset_of_direct_absorption_at_10_per_μm_eV": 2.2, "direct_absorption_at_589_nm_per_μm": 5.1, "efficiency_of_an_ideal_solar_cell_0.5_μm_thick_by_direct_absorption_percent": 20.1}, "ground_state": {"method": "r²SCAN+rVV10", "program": "dft", "energy_above_hull_meV_per_atom": 31, "magnetic_order": "none"}, "notes_on_the_results": {"notes": ["Spin–orbit coupling takes much of HSE06's gap, so this spectrum, which lacks it, may be far from the real one.", "Every transition is moved up by 0.29 eV, which makes the least direct gap 1.22 eV, as in HSE06. That is also its band gap.", "The transition across r²SCAN+rVV10's least direct gap, at the zone-boundary point k = (0, 0, 1.5), is weak: its Kane energy 2|p|²/m is 0.13 eV, as a mean over polarisations (0.00 across c and 0.39 along c). The first transition at that point whose mean Kane energy is 1 eV or more lies 1.28 eV higher.", "Direct absorption that is under 1 per μm, but can still matter in a thick piece, begins at the least direct gap of 1.22 eV.", "The polarisations' onsets lie close together: their spread, from where one reaches 1 per μm to where all do, is 0.07 eV.", "Up to 8 eV, the mean ε₂, smoothed by 0.1 eV, has a peak of 34 at 3.5 eV.", "Light of 589 nm lies above the direct gap, so the index there is the real part of a complex one, which we haven't tested and which can change fast with the wavelength. The mean index rises by 0.6154 from 656 to 486 nm, for an Abbe number of 5.8, which doesn't count, since the crystal absorbs at or near those wavelengths.", "Sunlight (AM1.5G) offers 38.9 mA/cm² above the band gap of 1.22 eV, of which a film 500 nm thick on a mirror, with no reflection at its front, absorbs 23.9. With only the radiative loss of a perfect absorber with that gap, a film's efficiency would be 20.1%.", "Spin–orbit coupling, which is left out, narrows the least direct gap by 0.64 eV, and may move the onsets by as much. The absorption at 589 nm could then be much stronger. A solar cell's efficiency could be far from this one.", "Spin–orbit coupling may invert these bands, which would make this spectrum's edge false."]}, "run_times": {"this_property": ["HSE06 single point with band energies (17 atoms, 49 k-points, bands at 4 k-points): 63 s on 16 vCPUs (Intel Xeon).", "r²SCAN+rVV10 single point with independent-particle optics (17 atoms, 100 k-points, 163 bands, k·p interpolation between the k-points): 90 s on 4 vCPUs (Intel Xeon).", "r²SCAN+rVV10 single point with independent-particle optics (17 atoms, 100 k-points, 1 k-point for the optics, 26 empty bands): 19 s on 16 vCPUs (Intel Xeon).", "Together these used 28 vCPU-minutes."]}}